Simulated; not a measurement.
{"series": "The resistance of the Σ13 (111) twist boundary in cubic conductors", "what_changes": "the conductor, and with it any crystal structure and the boundary's lowest form, such as which element lies on its plane", "about": "These values are gathered from the members' own records, and the series may have further members that aren't given here. A pair of members is compared in the methods that have both. The methods disagree on it if two put it in opposite orders, each by more than any stated margin, and it's otherwise too close to tell if one is within that margin. Signs are counted likewise. A percentage is null where the mean size is within the margin. Agreement between methods doesn't show that they're right.", "quantities": [{"quantity": "the specific resistance at 300 K, in fΩ m²", "methods_and_checks": [{"for": ["Cu (fcc)", "Al (fcc)", "Rh (fcc)"], "about": "Landauer transmission from plane-wave DFT, in r²SCAN, PBEsol and LAK (the meta-GGA of Lebeda, Aschebrock and Kümmel), across one flat, ordered boundary that r²SCAN relaxed from potentials' proposals. The resistance leaves out the perfect crystals' ballistic one. This method missed its lab check. As a share of what measured polycrystals show for each boundary crossed, which is itself uncertain by up to twofold, the median resistance of clean coincidence boundaries was about 90% in Al, 20% in Cu and 20% in Ni. Against less certain measurements it was about 50% in Au and 80% in Mo. Aluminium's coherent twin resisted 9 times as much as in its one measurement, in each of two programs. Earlier studies by this method missed too, as real boundaries in bulk metals resisted more than the calculated ones."}, {"for": ["Ir (fcc)"], "about": "Landauer transmission from plane-wave DFT, in r²SCAN, PBEsol, LAK (the meta-GGA of Lebeda, Aschebrock and Kümmel) and PBEsol+SOC (with spin–orbit coupling), across one flat, ordered boundary that r²SCAN relaxed from potentials' proposals. The resistance leaves out the perfect crystals' ballistic one. This method missed its lab check. As a share of what measured polycrystals show for each boundary crossed, which is itself uncertain by up to twofold, the median resistance of clean coincidence boundaries was about 90% in Al, 20% in Cu and 20% in Ni. Against less certain measurements it was about 50% in Au and 80% in Mo. Aluminium's coherent twin resisted 9 times as much as in its one measurement, in each of two programs. Earlier studies by this method missed too, as real boundaries in bulk metals resisted more than the calculated ones."}], "members": [{"member": "Cu (fcc)", "r²SCAN": 0.115, "PBEsol": 0.117, "LAK": 0.117}, {"member": "Al (fcc)", "r²SCAN": 0.297, "PBEsol": 0.245, "LAK": 0.314}, {"member": "Ir (fcc)", "r²SCAN": 0.418, "PBEsol": 0.409, "LAK": 0.439, "PBEsol+SOC": 0.457}, {"member": "Rh (fcc)", "r²SCAN": 0.294, "PBEsol": 0.298, "LAK": 0.289}], "agreement": {"margin": 0.02, "all methods": {"on_each_member's_sign": {"agree": 4, "disagree": 0}, "on_each_pair's_order": {"agree": 5, "disagree": 1}}, "PBEsol against r²SCAN": {"on_each_member's_sign": {"agree": 4, "disagree": 0}, "on_each_pair's_order": {"agree": 5, "disagree": 0, "too_close_to_tell": 1}, "mean_difference": -0.0137, "mean_absolute_difference_as_percent_of_the_mean_size": 6.0, "mean_absolute_difference_in_changes_between_members_as_percent_of_their_mean_size": 19.6}, "LAK against r²SCAN": {"on_each_member's_sign": {"agree": 4, "disagree": 0}, "on_each_pair's_order": {"agree": 5, "disagree": 0, "too_close_to_tell": 1}, "mean_difference": 0.00875, "mean_absolute_difference_as_percent_of_the_mean_size": 4.0, "mean_absolute_difference_in_changes_between_members_as_percent_of_their_mean_size": 10.2}}}]}